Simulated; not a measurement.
{"formula": "Ba2Sr3In5Sn", "space_group": "P-6m2", "property": "plasma frequency and Fermi velocity", "method": {"name": "r²SCAN", "program": "The DFT code and BoltzTraP2 26.3.1", "known_error": "In our tests on 28 metals, its plasma frequencies missed the measured ones by 13% in the median and were mostly too high, most of all in the magnets Fe and FeSn, at 1.7 and 2.6 times the measured."}, "notes": ["BoltzTraP2 interpolated the bands from 135 irreducible k-points. The sums over the Fermi surface are at 300 K, without spin–orbit coupling. The plasma frequency is Drude's, unscreened. All electrons are taken to have one mean free path λ, which isn't calculated. Correlations that make electrons heavier are left out."], "structure": {"cell": {"a": 6.21, "c": 11.251}, "sites": [["Ba", "2g", 0, 0, 0.1944], ["Sr", "1c", "1/3", "2/3", 0], ["Sr", "2i", "2/3", "1/3", 0.3241], ["In", "2h", "1/3", "2/3", 0.2958], ["In", "3k", 0.1589, 0.8411, 0.5], ["Sn", "1e", "2/3", "1/3", 0]], "relaxed_in": "r²SCAN", "starting_structure": "a calculated one from the Open Quantum Materials Database"}, "values": {"plasma_frequency_eV": 1.94, "rms_fermi_velocity_1e5_m_per_s": 3.84, "resistivity_times_mean_free_path_1e-16_ohm_m2": 53.6, "lowest_plasma_frequency_eV": 1.2, "highest_plasma_frequency_eV": 2.22, "resistivity_times_mean_free_path_along_best_axis_1e-16_ohm_m2": 42.5, "resistivity_times_mean_free_path_along_worst_axis_1e-16_ohm_m2": 113}, "ground_state": {"method": "r²SCAN", "program": "dft", "energy_above_hull_meV_per_atom": 68, "magnetic_order": "none"}, "notes_on_the_results": {"notes": ["The plasma frequency is 2.22 eV in the ab plane and 1.20 along c, with a root mean square of 1.94. On their own k-mesh, these sums have 0.33 states per eV and atom at the Fermi level.", "The resistivity times λ is 42.5 × 10⁻¹⁶ Ω m² in the ab plane and 113 along c, with a harmonic mean of 53.6."]}, "run_times": {"this_property": ["r²SCAN single point with band energies (11 atoms, 196 k-points, bands at 30 k-points): 31 s on 4 vCPUs (AMD EPYC).", "r²SCAN single point with band energies, 4 runs (11 atoms, 196 k-points): from 17 s (bands at 64 k-points) to 43 s (bands at 320 k-points) on 16 vCPUs (AMD EPYC), summing to 2.0 min.", "BoltzTraP2, band interpolation and Boltzmann transport, 3 runs (11 atoms, 5 bands): from 3 s (30 irreducible k-points) to 4 s (64 irreducible k-points) on 4 vCPUs (AMD EPYC), summing to 10 s.", "Together these used 35 vCPU-minutes."]}}